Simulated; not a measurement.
{"formula": "Mn2Pd6Ag", "space_group": "C2/m", "property": "relaxed structure and formation energy", "method": {"name": "r²SCAN", "program": "dft", "known_error": "On magnetic metals in our tests, it missed measured formation enthalpies by 0.08 eV per atom and volumes by 2% on average. Its competing phases and elements may have used any of our builds. Put on one zero, their energies agreed within 0.13 meV per atom in nine of ten, but about one magnetic run in fifty ended in another state."}, "notes": ["A learned potential took the relaxation's first steps, and DFT finished it. No distortion of lower symmetry was looked for, except any that an order of spins or orbitals brings, so the crystal may be unstable against one.", "The hull is built from a list of measured and predicted phases of these elements, in the same method. Most of those were relaxed by a learned potential and then loosely by DFT, which in a few left the potential's cell as it was.", "In our tests the cohesive energies of 22 transition metals missed by 0.4 eV per atom on average, and a compound carries its elements' errors in proportion.", "The states at the Fermi level are averaged over about 0.1 eV.", "A label such as Pd1 counts that element's sites, in the structure's order.", "The formation energy is relative to antiferromagnetic δ-Mn (lower in r²SCAN than its usual form), fcc Pd (ferromagnetic in r²SCAN, unlike the real metal; the moments lower that metal by about 10 meV per Pd atom) and fcc Ag.", "Our list of phases has no other structure of this formula, so none was compared.", "r²SCAN can give a metal moments that are too large, or that the real one lacks, and can choose the wrong order."], "values": {"formation_energy_eV_per_atom": -0.305, "energy_above_hull_meV_per_atom": 26, "cohesive_energy_eV_per_atom": 4.07, "band_gap_eV": 0.0, "states_at_fermi_level_per_eV_per_atom": 0.4, "unenhanced_sommerfeld_coefficient_mJ_per_K2_per_mol_of_atoms": 0.94, "density_g_per_cm3": 10.42, "volume_Å3_per_atom": 15.16, "magnetic_order": "antiferromagnetic", "kind_of_order_is_decided_in_this_method": true, "net_moment_μB_per_formula_unit": 0.0, "dimensions_of_bonding": 3, "is_polar": false, "nearest_neighbours_Å": {"Mn–Pd": 2.7, "Pd–Ag": 2.75}, "neighbours": {"Mn": "10 Pd at 2.70 to 2.81 Å and 2 Ag at 2.88 Å [cuboctahedron]", "Pd1": "3 Mn (1 at 2.71 and 2 at 2.76 Å), 8 Pd at 2.73 to 2.83 Å and 1 Ag at 2.75 Å [cuboctahedron]", "Pd2": "3 Mn (1 at 2.70 and 2 at 2.77 Å) and 9 Pd at 2.73 to 2.80 Å [cuboctahedron]", "Pd3": "3 Ag (2 at 2.75 and 1 at 2.78 Å), 5 Pd (1 at 2.76 and 4 at 2.83 Å) and 4 Mn (2 at 2.77, 1 at 2.78 and 1 at 2.81 Å) [cuboctahedron]", "Ag": "8 Pd (6 at 2.75 and 2 at 2.78 Å) and 4 Mn at 2.88 Å [cuboctahedron]"}, "lowest_mixture_of_other_formulas": [{"formula": "MnPd3", "space_group": "I4/mmm", "share_of_atoms": 0.741, "formation_energy_eV_per_atom": -0.364, "structure_is_from": "the Materials Project"}, {"formula": "PdAg3", "space_group": "P4/mmm", "share_of_atoms": 0.148, "formation_energy_eV_per_atom": -0.075, "structure_is_by_analogy": true}, {"formula": "MnPd2", "space_group": "Pnma", "share_of_atoms": 0.111, "formation_energy_eV_per_atom": -0.454, "structure_is_from": "the Materials Project"}], "energy_above_that_mixture_meV_per_atom": 26}, "structure": {"cell": {"a": 8.607, "b": 4.005, "c": 8.245, "beta": 106.3}, "sites": [["Mn", "4i", 0.3246, 0, 0.7697], ["Pd", "4i", 0.0036, 0, 0.334], ["Pd", "4i", 0.3342, 0, 0.4449], ["Pd", "4i", 0.3363, 0, 0.1104], ["Ag", "2a", 0, 0, 0]], "relaxed_in": "r²SCAN", "before_relaxation": {"source": "a calculated one from the Alexandria database", "space_group": "C2/m", "cell": {"a": 8.709, "b": 4.022, "c": 8.323, "beta": 106.79}, "sites": [["Mn", "4i", 0.3256, 0, 0.7711], ["Pd", "4i", 0.0025, 0, 0.3339], ["Pd", "4i", 0.334, 0, 0.4453], ["Pd", "4i", 0.3358, 0, 0.1113], ["Ag", "2a", 0, 0, 0]]}}, "run_times": {"relaxation_and_ground_state": ["The learned potential PET-OMat, first guess at the structure, which DFT may not use (9 atoms): 11 s on 4 vCPUs (AMD EPYC).", "r²SCAN single point, 3 runs (9 atoms, spin-polarised): from 17 s (72 k-points) to 30 s (240 k-points, light settings) on 4 vCPUs (AMD EPYC), summing to 74 s.", "r²SCAN single point, 15 runs (spin-polarised): from 10 s (9 atoms, 288 k-points, light settings) to 37 s (18 atoms, 144 k-points, light settings) on 16 vCPUs, summing to 5.3 min.", "r²SCAN relaxation, 4 runs (9 atoms, spin-polarised): from 19 s (288 k-points, 5 steps) to 51 s (675 k-points, 5 steps) on 16 vCPUs (AMD EPYC), summing to 2.1 min.", "r²SCAN single point with band energies (9 atoms, 675 k-points, bands at 418 k-points, spin-polarised): 62 s on 16 vCPUs (AMD EPYC).", "Together these used 2.3 vCPU-hours."]}}